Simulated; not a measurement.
{"defect": "interstitial C", "place": "3.1 Å into the amorphous Al₂O₃ from interface 1, the Si face, (0001), of 4H-SiC under Al₂O₃", "stack": "Al₂O₃ on 4H-SiC(0001)", "series": ["interstitial C in a stack of Al₂O₃ on 4H-SiC(0001), by its depth at interface 1, the Si face, (0001), of 4H-SiC under Al₂O₃"], "model": "The clean cell has 285 atoms and is 11.1 × 11.1 Å in the plane. It repeats 12 Å of 4H-SiC and 12 Å of amorphous Al₂O₃, with no vacuum. The cell is a periodic stack of 12 Å of 4H-SiC(0001), at its own r²SCAN lattice in the plane, and 12 Å of amorphous Al₂O₃, of about 3.1 g/cm³. The channel's two faces have 13 Si–O, 7 C–Al, 6 C–O, 2 C–H and 2 Si–H bonds. The film has just enough oxygen to close every shell. The learned potentials NEP89 and PET-MAD melted the film and cooled it over about 90 ps, with restraints that kept the faces' chosen bonds, the layers and a small dipole, and kept it from crystallising. It was chosen from several such quenches for a clean gap and a weak field in the channel, in r²SCAN. r²SCAN made and undid 12 defects in it, to let it settle, and relaxed its atoms and its period. A real interface has many local structures, and this is only one model. The disorder of so small a cell leaves a built-in field of about 0.9 V/nm in the film, in HSE06, which shifts its levels with depth.", "method": "Plane-wave PAW DFT in our DFT code, with waves that fade out about a cutoff of 510 eV and end at 561, the one k-point (¼, ¼, ¼) and 0.01 eV of Gaussian smearing. The meta-GGA r²SCAN and the screened hybrid HSE06 each relaxed all the atoms, at a fixed lattice. The learned potential PET-MAD, which knows no charge, relaxed 130 starts near this site and proposed 32 forms. Rough neutral single points, and then the relaxed states' orbitals, suggested which charges could be stable with the Fermi level between about -1.6 and 3.4 eV on HSE06's scale below. No charge past ±4 was tried, nor past ±2 in a cell that differs from the clean one only by an O atom or an added H. r²SCAN relaxed the likeliest forms, and some that were built by rule, with the charge +2, +1, 0, −1, −2, −3 or −4. In each charge that it held, it also relaxed any new form among the lowest two that another learned potential found from those forms and 32 or more distortions. That search had two rounds, whose starts and forms are counted together, repeats included. The second had more and other distortions, and handed up to twice as many forms to r²SCAN. In the end, in the model of the images, one Gaussian and its dipole were replaced, unless that gave a lower energy, by three Gaussian charges of either sign, at the defect's centre and 4 Å above and below it, which add up to its own and are fitted to the far atoms' potential. The forms were then ranked again. HSE06 relaxed the lowest of them and further starts, with the charge +2, +1, 0, −1, −2, −3 or −4. Each charge's lowest state was then solved again, in every functional, with a free spin and a search for lower electronic states. A charge counts only if it stays at the defect. Its periodic images are removed by this study's own solution of Komsa and Pasquarello's model, with a Gaussian charge and a fitted dipole between layers of calculated permittivity, lined up at the far atoms. As a check, HSE06 relaxed each state again in a cell of twice the area, without that search. A layer's band edges are calculated apart, in the same functional on a k-mesh, and lined up by the potential at its inner atoms. They are the bulk material's, and lack a thin layer's confinement, though a monolayer's are those of the lone sheet. A crystal's have r²SCAN's shift from spin–orbit coupling, which nothing else has, and a glass's lie in the tails of its bands. No energy has vibrations or temperature.", "known_errors": "Against 10 measured levels of dangling bonds at Si and SiC under SiO₂, HSE06 was 0.58 eV off on average (28% of the gap). That failed our check, as it did no better between like cases than predicting no change. On Si its +1/0 levels were on average 0.31 eV too low (28%), and its 0/−1 levels 0.13 eV too high (12%). On SiC those of a C adatom over a second-layer C, which may not be the measured centre, were 2.01 eV too high (62%). On the hollow site, which was tried afterwards, its +1/0 level was 0.43 eV too low (13%), and its 0/−1 level 0.92 eV too high (28%). Against 46 measured levels of main-group defects in bulk crystals, placed in the middle of such stacks' channels, HSE06 gave a value for 43, and was 0.13 eV off on average (7% of the gap). That missed our marks, but beat predicting no change between like cases. Against 24 measured levels of transition metals placed likewise, HSE06 was 0.18 eV off on average (13% of the gap). That passed our check. Against 9 measured levels in insulators, which are less surely assigned, HSE06 gave a value for 7, and was 0.54 eV off on average (8% of the insulator's calculated gap), mostly too low. That missed our marks, but beat predicting no change between like cases. Against 36 measured valence offsets at insulators, HSE06 was 0.73 eV off on average (36% of their size), mostly too low. That missed our marks, but beat predicting no change between like cases. HSE06's isotropic hyperfine couplings were a median of 22% from 9 measured ones. That missed our marks, but beat predicting no change between like cases. This stack's HSE06 barrier for holes from 4H-SiC into amorphous Al₂O₃, at its (0001) face, is 0.25 eV (14%) under one laboratory's measurement. This stack's HSE06 barrier for electrons from 4H-SiC into amorphous Al₂O₃, at its (0001) face, is 0.89 eV (57%) under one laboratory's measurement. A 4×4 k-mesh moved r²SCAN's formation energies of seven defects by up to 0.03 eV (about 1%) in a stack on Si that is 12 Å wide, and a Si vacancy's by 0.18 eV (about 5%) in one of 11 Å. The search for forms had one round unless the method says two, and it can miss a lower one, above all in a glass. After one round, a harder search put some charge over 0.1 eV lower in r²SCAN in 18 of 70 random defects, by 0.55 eV on average (19% of those formation energies) and up to 1.3. After two, a third round did so in 8 of 50 others, by 0.47 eV on average (23% of those formation energies) and up to 1.0. A state with fewer than two unpaired electrons had our DFT code's light search for lower electronic states, and its standard one lowered none of 180 such states. In 139 defects, VASP's r²SCAN levels on the same structures differed by 0.02 eV on average (0.8% of the first layer's HSE06 gap).", "notes": ["In HSE06 these atoms have left their sites in the clean stack, by up to 2.8 Å: in charge −2, −3 and −4, O258. The energies and levels of such a charge include that rearrangement.", "In HSE06's charge −3 and −4 the added atom has pushed one of the stack's own over 2 Å away. The place given is the added atom's, and the trap may lie several Å from it.", "The defect may have further levels in its own layer's wider gap, since a charge whose orbital lies in the bands of 4H-SiC can't be kept on it here.", "A level within about 1 eV of an edge of amorphous Al₂O₃ may be that of a carrier which the glass traps by itself, beside the defect.", "In charge +2 it lies 1.8 Å into the amorphous Al₂O₃ from interface 1, the Si face, (0001), of 4H-SiC under Al₂O₃.", "In charge +1 it lies 2.0 Å into the amorphous Al₂O₃ from interface 1, the Si face, (0001), of 4H-SiC under Al₂O₃.", "In charge −2 it lies 5.7 Å into the amorphous Al₂O₃ from interface 1, the Si face, (0001), of 4H-SiC under Al₂O₃.", "In charge −3 it lies 5.5 Å into the amorphous Al₂O₃ from interface 1, the Si face, (0001), of 4H-SiC under Al₂O₃.", "In charge −4 it lies 5.3 Å into the amorphous Al₂O₃ from interface 1, the Si face, (0001), of 4H-SiC under Al₂O₃."], "conventions": "Edges, levels and orbitals count from each functional's own valence edge of 4H-SiC, where that layer comes nearest to the defect. A formation energy has the Fermi level there, and exchanges atoms with graphite. A solid element has its r²SCAN structure, a dense k-mesh, and no spin unless it's Cr, Mn, Fe, Co or Ni. Atoms keep their numbers in the clean stack. The near atoms' places count from the defect's centre, with z across the layers. Each is at its periodic image nearest that, so a bond may cross the cell's edge. An IAO charge is an atom's charge in our DFT code's intrinsic atomic orbitals. A distortion includes any shift of whole layers against each other, which so small a cell can exaggerate.", "band_edges_eV": {"HSE06": {"4H-SiC": {"valence": 0.0, "conduction": 3.13}, "amorphous Al₂O₃": {"valence": -1.9, "conduction": 3.54}}, "HISS": {"4H-SiC": {"valence": 0.0, "conduction": 3.67}, "amorphous Al₂O₃": {"valence": -2.21, "conduction": 4.29}}, "TASK": {"4H-SiC": {"valence": 0.0, "conduction": 2.96}, "amorphous Al₂O₃": {"valence": -1.68, "conduction": 4.44}}, "r²SCAN": {"4H-SiC": {"valence": 0.0, "conduction": 2.6}, "amorphous Al₂O₃": {"valence": -1.49, "conduction": 2.88}}, "G₀W₀ from HSE06, in the bulk crystal, on HSE06's scale, with no like correction to the defect's levels": {"known_error": "G₀W₀'s edges aren't shown to be better than the hybrids'. It has no vertex terms or vibrations, its gap of Si is 1.41 eV, or 26% over the 1.12 measured at room temperature, and a start from r²SCAN made seven crystals' gaps 6 to 15% narrower.", "4H-SiC": {"valence": -0.68, "conduction": 3.01}}}, "lowest held charges as the Fermi level rises through the gap of 4H-SiC": {"HSE06": ["+2", "0", "−3", "−4"], "HISS": ["+2", "0", "−3", "−4"], "TASK": ["+2", "0", "−3", "−4"], "r²SCAN": ["+2", "0", "−3", "−4"]}, "charge_transition_levels": [{"charges": "+2/+1", "eV": {"HSE06": 1.09, "HISS": 1.35, "TASK": 0.72, "r²SCAN": 0.56}, "against 4H-SiC": {"in the gap": ["HSE06", "HISS", "TASK", "r²SCAN"]}, "in_HSE06": {"both_charges_can_be_the_lowest": false, "mass_weighted_distortion_angstrom_root_u": 3.9, "note": "The two charges differ in their bonds, so the distortion and any relaxation energy include that rebonding, which may have a barrier.", "from the edges of 4H-SiC, eV": {"over_valence": 1.09, "under_conduction": 2.04}, "from the edges of amorphous Al₂O₃, eV": {"over_valence": 2.99, "under_conduction": 2.45}, "at the fixed atoms of charge +2": {"vertical_level_eV": 2.75, "relaxation_energy_eV": 1.66}, "eV in a cell of twice the area": 1.09}}, {"charges": "+2/0", "eV": {"HSE06": 1.04, "HISS": 1.35, "TASK": 0.57, "r²SCAN": 0.54}, "against 4H-SiC": {"in the gap": ["HSE06", "HISS", "TASK", "r²SCAN"]}, "in_HSE06": {"both_charges_can_be_the_lowest": true, "mass_weighted_distortion_angstrom_root_u": 10.1, "note": "The two charges differ in their bonds, so the distortion and any relaxation energy include that rebonding, which may have a barrier.", "from the edges of 4H-SiC, eV": {"over_valence": 1.04, "under_conduction": 2.09}, "from the edges of amorphous Al₂O₃, eV": {"over_valence": 2.94, "under_conduction": 2.5}, "eV in a cell of twice the area": 1.03}}, {"charges": "+1/0", "eV": {"HSE06": 0.99, "HISS": 1.34, "TASK": 0.43, "r²SCAN": 0.52}, "against 4H-SiC": {"in the gap": ["HSE06", "HISS", "TASK", "r²SCAN"]}, "in_HSE06": {"both_charges_can_be_the_lowest": false, "mass_weighted_distortion_angstrom_root_u": 9.0, "note": "The two charges differ in their bonds, so the distortion and any relaxation energy include that rebonding, which may have a barrier.", "from the edges of 4H-SiC, eV": {"over_valence": 0.99, "under_conduction": 2.14}, "from the edges of amorphous Al₂O₃, eV": {"over_valence": 2.89, "under_conduction": 2.55}, "at the fixed atoms of charge +1": {"vertical_level_eV": 3.37, "relaxation_energy_eV": 2.37}, "eV in a cell of twice the area": 0.98}}, {"charges": "0/−1", "eV": {"HSE06": 1.86, "HISS": 2.14, "TASK": 1.51, "r²SCAN": 1.36}, "against 4H-SiC": {"in the gap": ["HSE06", "HISS", "TASK", "r²SCAN"]}, "in_HSE06": {"both_charges_can_be_the_lowest": false, "mass_weighted_distortion_angstrom_root_u": 2.0, "from the edges of 4H-SiC, eV": {"over_valence": 1.86, "under_conduction": 1.27}, "from the edges of amorphous Al₂O₃, eV": {"over_valence": 3.76, "under_conduction": 1.68}, "at the fixed atoms of charge 0": {"vertical_level_eV": 3.17, "relaxation_energy_eV": 1.3}, "at the fixed atoms of charge −1": {"vertical_level_eV": 0.6, "relaxation_energy_eV": 1.27}, "eV in a cell of twice the area": 1.87}}, {"charges": "0/−3", "eV": {"HSE06": 1.77, "HISS": 2.06, "TASK": 1.34, "r²SCAN": 1.29}, "against 4H-SiC": {"in the gap": ["HSE06", "HISS", "TASK", "r²SCAN"]}, "in_HSE06": {"both_charges_can_be_the_lowest": true, "mass_weighted_distortion_angstrom_root_u": 25.4, "note": "The two charges differ in their bonds, so the distortion and any relaxation energy include that rebonding, which may have a barrier.", "from the edges of 4H-SiC, eV": {"over_valence": 1.77, "under_conduction": 1.36}, "from the edges of amorphous Al₂O₃, eV": {"over_valence": 3.67, "under_conduction": 1.77}, "eV in a cell of twice the area": 1.8}}, {"charges": "−1/−2", "eV": {"HSE06": 2.02, "HISS": 2.43, "TASK": 1.56, "r²SCAN": 1.63}, "against 4H-SiC": {"in the gap": ["HSE06", "HISS", "TASK", "r²SCAN"]}, "in_HSE06": {"both_charges_can_be_the_lowest": false, "mass_weighted_distortion_angstrom_root_u": 23.5, "note": "The two charges differ in their bonds, so the distortion and any relaxation energy include that rebonding, which may have a barrier.", "from the edges of 4H-SiC, eV": {"over_valence": 2.02, "under_conduction": 1.11}, "from the edges of amorphous Al₂O₃, eV": {"over_valence": 3.92, "under_conduction": 1.52}, "eV in a cell of twice the area": 2.13}}, {"charges": "−2/−3", "eV": {"HSE06": 1.43, "HISS": 1.63, "TASK": 0.93, "r²SCAN": 0.88}, "against 4H-SiC": {"in the gap": ["HSE06", "HISS", "TASK", "r²SCAN"]}, "in_HSE06": {"both_charges_can_be_the_lowest": false, "mass_weighted_distortion_angstrom_root_u": 7.2, "note": "The two charges differ in their bonds, so the distortion and any relaxation energy include that rebonding, which may have a barrier.", "from the edges of 4H-SiC, eV": {"over_valence": 1.43, "under_conduction": 1.7}, "from the edges of amorphous Al₂O₃, eV": {"over_valence": 3.33, "under_conduction": 2.11}, "at the fixed atoms of charge −3": {"vertical_level_eV": 0.08, "relaxation_energy_eV": 1.35}, "eV in a cell of twice the area": 1.4}}, {"charges": "−3/−4", "eV": {"HSE06": 2.45, "HISS": 2.82, "TASK": 2.36, "r²SCAN": 2.19}, "against 4H-SiC": {"in the gap": ["HSE06", "HISS", "TASK", "r²SCAN"]}, "in_HSE06": {"both_charges_can_be_the_lowest": true, "mass_weighted_distortion_angstrom_root_u": 6.5, "note": "The two charges differ in their bonds, so the distortion and any relaxation energy include that rebonding, which may have a barrier.", "from the edges of 4H-SiC, eV": {"over_valence": 2.45, "under_conduction": 0.68}, "from the edges of amorphous Al₂O₃, eV": {"over_valence": 4.35, "under_conduction": 1.09}, "at the fixed atoms of charge −3": {"vertical_level_eV": 4.3, "relaxation_energy_eV": 1.84}, "at the fixed atoms of charge −4": {"vertical_level_eV": 0.48, "relaxation_energy_eV": 1.98}, "eV in a cell of twice the area": 2.44}}], "U = E(q+1) + E(q−1) − 2E(q), in eV, by q": {"+1": {"HSE06": -0.1, "HISS": 0.0, "TASK": -0.29, "r²SCAN": -0.04}, "0": {"HSE06": 0.87, "HISS": 0.79, "TASK": 1.08, "r²SCAN": 0.83}, "−1": {"HSE06": 0.16, "HISS": 0.29, "TASK": 0.05, "r²SCAN": 0.27}, "−2": {"HSE06": -0.59, "HISS": -0.8, "TASK": -0.63, "r²SCAN": -0.75}, "−3": {"HSE06": 1.02, "HISS": 1.2, "TASK": 1.43, "r²SCAN": 1.31}}, "charge_states": [{"charge": "+2", "formation_energy_eV": {"HSE06": 1.93, "HISS": 1.35, "r²SCAN": 3.0}, "in_HSE06": {"net_spin_moment_mu_B": 0, "atoms": [{"atom": "C286", "bonds_angstrom": {"O152": 1.277, "O226": 1.323, "Al268": 2.024}, "bond_angles_degrees": [114.9, 118.7, 125.7], "iao_charge": 0.3}, {"atom": "O152", "bonds_angstrom": {"C286": 1.277, "Si137": 1.84}, "bond_angles_degrees": [132.7], "iao_charge": -0.46, "iao_charge_in_the_clean_stack": -0.85}, {"atom": "Al197", "bonds_angstrom": {"O156": 1.747, "O159": 1.773, "O211": 1.796, "O238": 1.961}, "bond_angles_degrees": [80.5, 84.9, 103.1, 111.2, 134.5, 149.5], "iao_charge": 1.36, "iao_charge_in_the_clean_stack": 1.3}, {"atom": "Al268", "bonds_angstrom": {"O257": 1.765, "O157": 1.792, "O278": 1.877, "O153": 1.953, "C286": 2.024}, "iao_charge": 1.22, "iao_charge_in_the_clean_stack": 1.31}], "new_bonds_angstrom": {"O152–C286": 1.28, "O223–Al273": 1.88, "O226–C286": 1.32, "Al268–C286": 2.02}, "broken_bonds_angstrom": {"O152–Al197": 2.7, "O152–Al268": 2.87}, "largest_move_of_a_host_atom_angstrom": {"within 5 Å": 0.61, "beyond": 0.19}, "localised_orbitals": [{"eV": 2.23, "spin": "both", "filling": 0.0, "share_on_the_near_atoms": 0.93, "largest_shares": {"C286": 0.52, "O152": 0.14, "O226": 0.12}}], "included_correction_for_periodic_images_eV": 0.46, "near_atoms_angstrom": {"O226": [0.03, -0.04, -0.4], "C286": [0.97, 0.24, -1.29], "Al200": [-1.31, 1.29, 0.15], "Al273": [-0.54, -1.97, -0.06], "O152": [1.12, -0.64, -2.2], "O182": [-0.86, -1.88, 1.74], "O191": [-2.21, -1.54, -0.45], "O232": [-1.97, 0.84, 1.74], "H151": [-1.52, 0.15, -2.49], "O238": [1.33, -2.62, -0.28], "O189": [-0.63, 2.96, 0.1], "O213": [-2.74, 1.07, -0.75], "Al268": [2.29, 1.76, -1.17], "O242": [2.02, -1.46, 2.08], "Al253": [2.91, -0.08, 1.44], "Al210": [-1.65, -0.56, 2.78], "O278": [3.33, 0.6, -0.13], "O153": [0.94, 2.69, -2.23], "O257": [2.07, 3.08, -0.02], "Al197": [2.99, -2.37, -1.29], "Si137": [1.46, -0.53, -4.01], "O211": [3.78, -2.35, 0.32], "O157": [3.72, 1.67, -2.26], "O156": [4.03, -1.35, -2.25], "O159": [2.23, -3.63, -2.28]}}, "change of HSE06's formation energy in a cell of twice the area, eV": -0.07, "higher_forms_without_the_electronic_search": {"HSE06": [{"eV_higher": 0.07, "net_spin_moment_mu_B": 0, "new_bonds_angstrom": {"O152–C286": 1.31, "O155–Al273": 2.12, "O223–Al273": 1.86, "O226–Al268": 2.23, "O226–C286": 1.3, "Al273–C286": 2.08}, "broken_bonds_angstrom": {"O152–Al197": 2.97, "O226–Al273": 2.85}}], "r²SCAN": [{"eV_higher": 0.04, "net_spin_moment_mu_B": 0, "new_bonds_angstrom": {"O152–C286": 1.32, "O155–Al273": 2.12, "O223–Al273": 1.87, "O226–Al268": 2.22, "O226–C286": 1.31, "Al273–C286": 2.08}, "broken_bonds_angstrom": {"O152–Al197": 2.97, "O226–Al273": 2.86}}, {"eV_higher": 0.23, "net_spin_moment_mu_B": 0, "new_bonds_angstrom": {"O152–C286": 1.37, "O155–Al273": 2.14, "O181–Al200": 1.92, "O223–Al273": 1.91, "O226–Al268": 2.01, "O226–C286": 1.27, "Al273–C286": 2.08}, "broken_bonds_angstrom": {"O152–Al197": 2.77, "O152–Al268": 2.35, "O181–Al269": 2.4, "Al200–O226": 2.56, "O226–Al273": 2.89}}, {"eV_higher": 1.4, "net_spin_moment_mu_B": 0, "new_bonds_angstrom": {"O181–Al200": 1.88, "O223–Al273": 1.78, "O226–C286": 1.13, "Al253–C286": 2.32}, "broken_bonds_angstrom": {"O152–Al268": 2.78, "Al221–O223": 2.52, "O226–Al273": 2.83}}, {"eV_higher": 1.62, "net_spin_moment_mu_B": 0, "new_bonds_angstrom": {"O181–Al200": 1.83, "O223–Al273": 1.82, "O226–C286": 1.14}, "broken_bonds_angstrom": {"Al200–O226": 2.69}}, {"eV_higher": 2.75, "net_spin_moment_mu_B": 0, "new_bonds_angstrom": {"O178–Al251": 1.87, "O184–Al210": 2.13, "O211–Al253": 2.1, "O218–Al228": 1.85, "O229–Al277": 1.84, "Al234–O242": 1.86, "Al234–C286": 2.05, "O241–C286": 1.12}, "broken_bonds_angstrom": {"O227–Al249": 2.66, "O229–Al251": 2.71, "Al234–O241": 3.06, "O241–Al277": 3.16}}]}}, {"charge": "+1", "formation_energy_eV": {"HSE06": 3.02, "HISS": 2.7, "r²SCAN": 3.56}, "in_HSE06": {"net_spin_moment_mu_B": 1, "atoms": [{"atom": "C286", "bonds_angstrom": {"O226": 1.383, "O152": 1.428, "Al268": 1.982}, "bond_angles_degrees": [112.3, 113.5, 132.5], "iao_charge": -0.02}, {"atom": "O152", "bonds_angstrom": {"C286": 1.428, "Si137": 1.8, "Al197": 1.986}, "bond_angles_degrees": [104.8, 116.1, 131.3], "iao_charge": -0.57, "iao_charge_in_the_clean_stack": -0.85}, {"atom": "Al268", "bonds_angstrom": {"O257": 1.777, "O157": 1.807, "O278": 1.864, "C286": 1.982, "O153": 1.991}, "iao_charge": 1.21, "iao_charge_in_the_clean_stack": 1.31}], "new_bonds_angstrom": {"O152–C286": 1.43, "O223–Al273": 1.91, "O226–C286": 1.38, "Al268–C286": 1.98}, "broken_bonds_angstrom": {"O152–Al268": 2.85}, "largest_move_of_a_host_atom_angstrom": {"within 5 Å": 0.52, "beyond": 0.16}, "hirshfeld_spins": {"C286": 0.56, "O226": 0.12, "O152": 0.09}, "hyperfine_couplings_MHz": [{"atom": "C286", "isotope": "C-13", "isotropic": 122.8, "principal_values": [44.0, 47.4, 277.0]}, {"atom": "O226", "isotope": "O-17", "isotropic": -16.6, "principal_values": [-54.9, 1.6, 3.4]}, {"atom": "O152", "isotope": "O-17", "isotropic": -21.1, "principal_values": [-41.7, -11.6, -9.9]}, {"atom": "O278", "isotope": "O-17", "isotropic": -21.0, "principal_values": [-32.6, -15.4, -15.0]}], "localised_orbitals": [{"eV": -0.1, "spin": "up", "filling": 1.0, "share_on_the_near_atoms": 0.94, "largest_shares": {"C286": 0.54, "O226": 0.14, "O152": 0.09}}, {"eV": 3.07, "spin": "down", "filling": 0.0, "share_on_the_near_atoms": 0.8, "largest_shares": {"C286": 0.42, "O226": 0.09}}], "included_correction_for_periodic_images_eV": 0.11, "near_atoms_angstrom": {"O226": [-0.06, -0.1, -0.43], "C286": [1.13, 0.15, -1.08], "Al200": [-1.27, 1.24, 0.11], "Al273": [-0.58, -1.93, -0.04], "O152": [1.41, -0.77, -2.13], "O232": [-1.98, 0.84, 1.72], "O182": [-0.91, -1.91, 1.77], "O191": [-2.26, -1.54, -0.41], "O238": [1.22, -2.62, -0.24], "H151": [-1.53, 0.12, -2.47], "O189": [-0.61, 2.94, 0.1], "O213": [-2.74, 1.09, -0.76], "Al268": [2.32, 1.74, -1.13], "Al253": [2.9, -0.13, 1.34], "O242": [1.94, -1.44, 2.14], "Al210": [-1.69, -0.56, 2.76], "O278": [3.5, 0.77, -0.06], "O153": [0.95, 2.69, -2.22], "Al197": [2.72, -2.05, -1.36], "O257": [2.08, 3.12, -0.04], "Si137": [1.48, -0.55, -3.92], "O157": [3.72, 1.68, -2.27]}}, "change of HSE06's formation energy in a cell of twice the area, eV": -0.07, "higher_forms_without_the_electronic_search": {"r²SCAN": [{"eV_higher": 0.38, "net_spin_moment_mu_B": 1, "new_bonds_angstrom": {"O152–C286": 1.48, "O155–Al273": 2.21, "O223–Al273": 1.9, "O226–Al268": 2.01, "O226–C286": 1.39, "Al273–C286": 1.99}, "broken_bonds_angstrom": {"O152–Al268": 2.44, "O226–Al273": 2.93}}, {"eV_higher": 0.47, "net_spin_moment_mu_B": 1, "new_bonds_angstrom": {"Al200–C286": 2.07, "O223–Al273": 1.85, "O226–Al253": 2.15, "O226–C286": 1.19, "Al273–C286": 2.17}, "broken_bonds_angstrom": {"O152–Al268": 2.34, "Al200–O226": 2.82, "O226–Al273": 2.95}}, {"eV_higher": 0.5, "net_spin_moment_mu_B": 1, "new_bonds_angstrom": {"O181–Al200": 1.99, "O223–Al273": 1.88, "O226–C286": 1.2, "Al273–C286": 2.07}, "broken_bonds_angstrom": {"O152–Al268": 2.44, "O226–Al273": 3.0}}, {"eV_higher": 1.88, "net_spin_moment_mu_B": 1, "new_bonds_angstrom": {"O211–Al253": 2.11, "O218–Al228": 1.92, "Al222–O282": 2.22, "Al234–O242": 1.95, "Al234–C286": 2.06, "O241–C286": 1.25}, "broken_bonds_angstrom": {"Al234–O241": 2.83}}]}}, {"charge": "0", "formation_energy_eV": {"HSE06": 4.01, "HISS": 4.04, "r²SCAN": 4.08}, "in_HSE06": {"net_spin_moment_mu_B": 0, "atoms": [{"atom": "C286", "bonds_angstrom": {"O226": 1.268, "Al200": 1.988, "Al273": 2.019}, "bond_angles_degrees": [117.6, 118.5, 123.0], "iao_charge": -0.14}, {"atom": "O152", "bonds_angstrom": {"Si137": 1.657, "Al197": 1.856}, "bond_angles_degrees": [118.3], "iao_charge": -0.89, "iao_charge_in_the_clean_stack": -0.85}, {"atom": "Al268", "bonds_angstrom": {"O278": 1.819, "O157": 1.838, "O257": 1.839, "O153": 1.92, "O226": 2.046}, "iao_charge": 1.31, "iao_charge_in_the_clean_stack": 1.31}, {"atom": "Al200", "bonds_angstrom": {"O213": 1.712, "O189": 1.829, "O232": 1.836, "C286": 1.988}, "bond_angles_degrees": [96.0, 98.6, 110.9, 115.4, 116.7, 116.9], "iao_charge": 1.23, "iao_charge_in_the_clean_stack": 1.35}, {"atom": "O226", "bonds_angstrom": {"C286": 1.268, "Al253": 2.003, "Al268": 2.046}, "bond_angles_degrees": [95.6, 128.1, 136.0], "iao_charge": -0.41, "iao_charge_in_the_clean_stack": -0.92}, {"atom": "Al273", "bonds_angstrom": {"O191": 1.781, "O182": 1.859, "O223": 1.909, "O238": 1.958, "C286": 2.019}, "iao_charge": 1.18, "iao_charge_in_the_clean_stack": 1.32}], "new_bonds_angstrom": {"Al200–C286": 1.99, "O223–Al273": 1.91, "O226–Al253": 2.0, "O226–Al268": 2.05, "O226–C286": 1.27, "Al273–C286": 2.02}, "broken_bonds_angstrom": {"O152–Al268": 2.45, "Al200–O226": 2.82, "O226–Al273": 2.91}, "largest_move_of_a_host_atom_angstrom": {"within 5 Å": 1.18, "beyond": 0.18}, "localised_orbitals": [{"eV": -0.27, "spin": "both", "filling": 1.0, "share_on_the_near_atoms": 0.94, "largest_shares": {"C286": 0.42, "O226": 0.22, "Al200": 0.09, "Al273": 0.08}}, {"eV": 2.54, "spin": "both", "filling": 0.0, "share_on_the_near_atoms": 0.94, "largest_shares": {"C286": 0.56, "O226": 0.17}}], "included_correction_for_periodic_images_eV": 0.0, "near_atoms_angstrom": {"C286": [0.0, 0.0, 0.0], "O226": [1.21, 0.36, 0.1], "Al200": [-1.41, 1.39, 0.15], "Al273": [-0.58, -1.93, 0.04], "O191": [-2.25, -1.53, -0.43], "H151": [-1.44, 0.11, -2.46], "O152": [1.71, -0.56, -2.23], "O182": [-1.02, -1.97, 1.84], "O232": [-2.14, 0.88, 1.75], "O238": [1.22, -2.64, -0.25], "Al268": [2.27, 1.58, -1.16], "Al253": [2.77, -0.13, 1.25], "O189": [-0.69, 3.07, 0.11], "O213": [-2.83, 1.14, -0.78], "O242": [1.9, -1.44, 2.19], "Al210": [-1.77, -0.55, 2.73], "O153": [0.91, 2.47, -2.17], "O278": [3.51, 0.71, -0.14], "Al197": [2.7, -1.92, -1.43], "O257": [2.07, 3.06, -0.08], "O223": [-1.08, -3.77, -0.02], "Si137": [1.56, -0.55, -3.88], "O157": [3.72, 1.68, -2.29]}}, "change of HSE06's formation energy in a cell of twice the area, eV": -0.08, "higher_forms_without_the_electronic_search": {"HSE06": [{"eV_higher": 0.54, "net_spin_moment_mu_B": 2, "new_bonds_angstrom": {"Al200–C286": 1.96, "O223–Al273": 1.9, "O226–Al253": 1.98, "O226–Al268": 1.96, "O226–C286": 1.28, "Al273–C286": 2.09}, "broken_bonds_angstrom": {"O152–Al268": 2.32, "Al200–O226": 2.87, "O226–Al273": 2.98}}], "r²SCAN": [{"eV_higher": 0.22, "net_spin_moment_mu_B": 0, "new_bonds_angstrom": {"O223–Al273": 1.92, "O226–C286": 1.33, "Al253–C286": 2.08, "Al268–C286": 2.03}, "broken_bonds_angstrom": {"O152–Al268": 2.63}}, {"eV_higher": 0.39, "net_spin_moment_mu_B": 0, "new_bonds_angstrom": {"O223–Al273": 1.92, "O226–Al268": 2.16, "O226–C286": 1.31, "Al253–C286": 2.15, "Al273–C286": 2.04}, "broken_bonds_angstrom": {"O152–Al268": 2.4, "O226–Al273": 2.94}}, {"eV_higher": 0.4, "net_spin_moment_mu_B": 2, "new_bonds_angstrom": {"Al200–C286": 1.96, "O223–Al273": 1.91, "O226–Al253": 1.98, "O226–Al268": 1.96, "O226–C286": 1.29, "Al273–C286": 2.09}, "broken_bonds_angstrom": {"O152–Al268": 2.32, "Al200–O226": 2.87, "O226–Al273": 2.98}}, {"eV_higher": 1.53, "net_spin_moment_mu_B": 0, "new_bonds_angstrom": {"Al200–C286": 1.96, "O218–Al228": 2.06, "O226–Al268": 2.23, "O232–C286": 1.49, "Al234–C286": 1.99, "O284–C286": 1.56}, "broken_bonds_angstrom": {"Al188–O219": 2.45, "Al200–O232": 2.69, "Al234–O247": 3.47}}, {"eV_higher": 2.13, "net_spin_moment_mu_B": 0, "new_bonds_angstrom": {"Al179–C286": 2.03, "O211–Al253": 2.08, "Al228–C286": 2.02, "Al254–O258": 2.02, "O258–C286": 1.3}, "broken_bonds_angstrom": {"Al179–O258": 2.93, "Al228–O258": 2.63}}, {"eV_higher": 2.37, "net_spin_moment_mu_B": 0, "new_bonds_angstrom": {"Al200–C286": 1.96, "Al208–O271": 2.25, "O223–Al273": 1.94, "O226–C286": 1.36, "Al234–O242": 2.25, "Al234–C286": 2.12}}, {"eV_higher": 2.59, "net_spin_moment_mu_B": 0, "new_bonds_angstrom": {"O218–Al228": 2.13, "Al228–C286": 2.08, "Al234–C286": 2.02, "O241–C286": 1.3}, "broken_bonds_angstrom": {"Al228–O241": 2.8, "Al234–O241": 2.76}}, {"eV_higher": 2.89, "net_spin_moment_mu_B": 0, "new_bonds_angstrom": {"O178–Al251": 1.89, "Al179–O278": 1.93, "Al183–O258": 1.92, "Al185–C286": 1.94, "O211–Al253": 2.02, "Al228–C286": 1.96, "O258–C286": 1.33}, "broken_bonds_angstrom": {"O178–Al183": 3.12, "Al179–O258": 4.37, "Al228–O258": 2.69}}, {"eV_higher": 3.25, "net_spin_moment_mu_B": 0, "new_bonds_angstrom": {"Al179–C286": 1.96, "O211–Al253": 1.96, "Al234–C286": 1.96, "O271–C286": 1.29}, "broken_bonds_angstrom": {"Al179–O271": 2.57, "Al234–O271": 2.66}}, {"eV_higher": 3.67, "net_spin_moment_mu_B": 0, "new_bonds_angstrom": {"Al179–O278": 1.91, "Al179–C286": 2.0, "O211–Al253": 2.01, "Al228–C286": 2.23, "O271–C286": 1.34}, "broken_bonds_angstrom": {"Al179–O258": 3.33, "Al179–O271": 2.56, "Al248–O278": 2.42}}]}}, {"charge": "−1", "formation_energy_eV": {"HSE06": 5.88, "HISS": 6.18, "r²SCAN": 5.44}, "in_HSE06": {"net_spin_moment_mu_B": 1, "atoms": [{"atom": "C286", "bonds_angstrom": {"O226": 1.376, "Al200": 1.912, "Al273": 1.941}, "bond_angles_degrees": [117.1, 121.2, 121.6], "iao_charge": -0.48}, {"atom": "O152", "bonds_angstrom": {"Si137": 1.633, "Al197": 1.833}, "bond_angles_degrees": [121.6], "iao_charge": -0.88, "iao_charge_in_the_clean_stack": -0.85}, {"atom": "Al268", "bonds_angstrom": {"O278": 1.841, "O257": 1.86, "O226": 1.87, "O157": 1.871, "O153": 1.976}, "iao_charge": 1.31, "iao_charge_in_the_clean_stack": 1.31}, {"atom": "Al200", "bonds_angstrom": {"O213": 1.74, "O189": 1.855, "O232": 1.864, "C286": 1.912}, "bond_angles_degrees": [92.7, 104.0, 111.2, 113.9, 115.0, 118.1], "iao_charge": 1.19, "iao_charge_in_the_clean_stack": 1.35}, {"atom": "O226", "bonds_angstrom": {"C286": 1.376, "Al253": 1.86, "Al268": 1.87}, "bond_angles_degrees": [100.4, 128.5, 130.8], "iao_charge": -0.56, "iao_charge_in_the_clean_stack": -0.92}, {"atom": "Al273", "bonds_angstrom": {"O191": 1.793, "O182": 1.899, "C286": 1.941, "O223": 1.981, "O238": 1.985}, "iao_charge": 1.16, "iao_charge_in_the_clean_stack": 1.32}], "new_bonds_angstrom": {"Al200–C286": 1.91, "O223–Al273": 1.98, "O226–Al253": 1.86, "O226–Al268": 1.87, "O226–C286": 1.38, "Al273–C286": 1.94}, "broken_bonds_angstrom": {"O152–Al268": 2.47, "Al200–O226": 2.88, "O226–Al273": 2.91}, "largest_move_of_a_host_atom_angstrom": {"within 5 Å": 1.32, "beyond": 0.22}, "hirshfeld_spins": {"C286": 0.58, "O226": 0.12}, "hyperfine_couplings_MHz": [{"atom": "C286", "isotope": "C-13", "isotropic": 52.3, "principal_values": [-14.9, -12.0, 183.8]}, {"atom": "Al200", "isotope": "Al-27", "isotropic": -54.5, "principal_values": [-58.4, -57.6, -47.5]}, {"atom": "Al273", "isotope": "Al-27", "isotropic": -44.9, "principal_values": [-48.5, -46.6, -39.5]}, {"atom": "O226", "isotope": "O-17", "isotropic": -7.9, "principal_values": [-42.7, 9.0, 10.0]}], "localised_orbitals": [{"eV": 0.48, "spin": "up", "filling": 1.0, "share_on_the_near_atoms": 0.95, "largest_shares": {"C286": 0.44, "O226": 0.18, "Al200": 0.1, "Al273": 0.1}}, {"eV": 0.77, "spin": "down", "filling": 1.0, "share_on_the_near_atoms": 0.95, "largest_shares": {"C286": 0.44, "O226": 0.18, "Al200": 0.11, "Al273": 0.1}}, {"eV": 1.32, "spin": "up", "filling": 1.0, "share_on_the_near_atoms": 0.95, "largest_shares": {"C286": 0.59, "O226": 0.15}}, {"eV": 4.37, "spin": "down", "filling": 0.0, "share_on_the_near_atoms": 0.62, "largest_shares": {"C286": 0.35, "O226": 0.06}}], "included_correction_for_periodic_images_eV": 0.14, "near_atoms_angstrom": {"C286": [0.03, -0.02, 0.05], "O226": [1.36, 0.32, 0.04], "Al200": [-1.33, 1.32, 0.21], "Al273": [-0.55, -1.87, 0.02], "O191": [-2.26, -1.55, -0.39], "H151": [-1.46, 0.11, -2.46], "O152": [1.72, -0.61, -2.27], "Al268": [2.26, 1.5, -1.1], "O182": [-1.04, -2.04, 1.85], "O238": [1.24, -2.67, -0.26], "O232": [-2.21, 0.88, 1.79], "Al253": [2.73, -0.1, 1.23], "O213": [-2.77, 1.14, -0.74], "O189": [-0.68, 3.06, 0.13], "Al210": [-1.77, -0.59, 2.65], "O242": [1.9, -1.44, 2.21], "O153": [0.91, 2.47, -2.17], "Al197": [2.68, -1.93, -1.43], "O257": [2.08, 3.04, -0.08], "O278": [3.61, 0.77, -0.08], "O223": [-1.06, -3.78, -0.04], "Si137": [1.56, -0.57, -3.89], "O157": [3.71, 1.65, -2.28]}}, "change of HSE06's formation energy in a cell of twice the area, eV": -0.08, "higher_forms_without_the_electronic_search": {"r²SCAN": [{"eV_higher": 0.54, "net_spin_moment_mu_B": 1, "new_bonds_angstrom": {"O223–Al273": 1.97, "O226–C286": 1.43, "Al253–C286": 1.97, "Al268–C286": 1.97}, "broken_bonds_angstrom": {"O152–Al268": 2.69}}, {"eV_higher": 0.57, "net_spin_moment_mu_B": 1, "new_bonds_angstrom": {"O223–Al273": 2.0, "O226–Al268": 1.92, "O226–C286": 1.44, "Al253–C286": 2.06, "Al273–C286": 1.97}, "broken_bonds_angstrom": {"O226–Al273": 2.95}}, {"eV_higher": 0.79, "net_spin_moment_mu_B": 1, "new_bonds_angstrom": {"O178–Al251": 1.89, "Al179–C286": 2.05, "Al183–O258": 2.04, "Al185–C286": 2.14, "Al228–C286": 1.96, "Al254–O258": 2.11, "O258–C286": 1.48}, "broken_bonds_angstrom": {"O178–Al183": 3.27, "Al179–O258": 3.31, "Al228–O258": 2.67}}, {"eV_higher": 1.0, "net_spin_moment_mu_B": 1, "new_bonds_angstrom": {"Al179–C286": 1.99, "Al228–C286": 1.97, "Al254–O258": 1.9, "O258–C286": 1.43}, "broken_bonds_angstrom": {"Al179–O258": 3.13, "Al228–O258": 2.6}}, {"eV_higher": 1.04, "net_spin_moment_mu_B": 1, "new_bonds_angstrom": {"O218–Al228": 2.29, "O223–Al273": 1.97, "O226–C286": 1.42, "Al234–C286": 2.05, "Al253–C286": 2.12}, "broken_bonds_angstrom": {"Al234–O247": 3.49}}, {"eV_higher": 1.68, "net_spin_moment_mu_B": 1, "new_bonds_angstrom": {"Al200–C286": 1.91, "O218–Al228": 2.19, "O226–Al268": 1.97, "O232–C286": 1.46, "Al234–C286": 1.96}, "broken_bonds_angstrom": {"Al200–O232": 2.81, "Al234–O247": 3.5}}, {"eV_higher": 2.57, "net_spin_moment_mu_B": 1, "new_bonds_angstrom": {"Al179–C286": 1.9, "Al208–O271": 2.08, "Al234–C286": 1.95, "Al253–C286": 1.92, "O271–C286": 1.46}, "broken_bonds_angstrom": {"Al179–O271": 2.3, "Al253–O271": 2.79}}, {"eV_higher": 2.82, "net_spin_moment_mu_B": 1, "new_bonds_angstrom": {"Al179–C286": 1.91, "Al234–C286": 1.91, "Al253–C286": 2.06, "O271–C286": 1.42}, "broken_bonds_angstrom": {"Al179–O271": 2.65, "Al234–O271": 2.7}}, {"eV_higher": 2.91, "net_spin_moment_mu_B": 1, "new_bonds_angstrom": {"Al179–C286": 2.06, "Al197–O278": 2.17, "Al208–O271": 1.99, "O211–Al253": 2.01, "O218–Al228": 2.1, "O226–Al268": 2.09, "Al234–O242": 2.08, "Al234–C286": 1.9, "O241–C286": 1.42}, "broken_bonds_angstrom": {"O154–Al274": 2.38, "Al234–O241": 2.94}}, {"eV_higher": 3.37, "net_spin_moment_mu_B": 1, "new_bonds_angstrom": {"Al179–O278": 1.97, "Al179–C286": 1.93, "O211–Al253": 2.09, "Al228–C286": 2.06, "Al254–O258": 2.0, "O271–C286": 1.51}, "broken_bonds_angstrom": {"Al179–O258": 3.5, "Al179–O271": 2.49, "Al248–O278": 2.33}}]}}, {"charge": "−2", "formation_energy_eV": {"HSE06": 7.9, "HISS": 8.61, "r²SCAN": 7.07}, "in_HSE06": {"net_spin_moment_mu_B": 0, "atoms": [{"atom": "C286", "bonds_angstrom": {"O258": 1.627, "Al185": 1.93, "Al228": 1.936, "Al179": 1.971}, "bond_angles_degrees": [69.6, 97.7, 111.1, 113.6, 116.6, 139.0], "iao_charge": -0.82}, {"atom": "O154", "bonds_angstrom": {"Si139": 1.608, "Al221": 1.802}, "bond_angles_degrees": [130.8], "iao_charge": -0.9, "iao_charge_in_the_clean_stack": -0.85}, {"atom": "Al274", "bonds_angstrom": {"O199": 1.805, "O189": 1.814, "O257": 1.816, "O153": 1.901}, "bond_angles_degrees": [83.2, 97.2, 100.0, 109.1, 112.8, 142.5], "iao_charge": 1.37, "iao_charge_in_the_clean_stack": 1.34}, {"atom": "O178", "bonds_angstrom": {"Al207": 1.734, "Al249": 1.812, "Al251": 1.887}, "bond_angles_degrees": [94.5, 119.4, 145.7], "iao_charge": -0.91, "iao_charge_in_the_clean_stack": -0.9}, {"atom": "Al183", "bonds_angstrom": {"O282": 1.835, "O276": 1.868, "O252": 1.869, "O212": 1.884, "O258": 1.922}, "iao_charge": 1.33, "iao_charge_in_the_clean_stack": 1.34}, {"atom": "Al179", "bonds_angstrom": {"O275": 1.814, "O257": 1.821, "O271": 1.87, "C286": 1.971}, "bond_angles_degrees": [98.5, 100.3, 106.3, 106.4, 114.6, 126.7], "iao_charge": 1.21, "iao_charge_in_the_clean_stack": 1.38}, {"atom": "O258", "bonds_angstrom": {"C286": 1.627, "Al183": 1.922, "Al254": 1.944, "Al185": 2.045}, "bond_angles_degrees": [62.2, 98.7, 102.2, 103.8, 125.0, 131.2], "iao_charge": -0.63, "iao_charge_in_the_clean_stack": -0.88}, {"atom": "Al228", "bonds_angstrom": {"O276": 1.772, "O284": 1.783, "O241": 1.844, "C286": 1.936}, "bond_angles_degrees": [103.4, 104.5, 105.7, 110.0, 111.0, 122.0], "iao_charge": 1.23, "iao_charge_in_the_clean_stack": 1.36}], "new_bonds_angstrom": {"O178–Al251": 1.89, "Al179–C286": 1.97, "Al183–O258": 1.92, "Al185–C286": 1.93, "Al228–C286": 1.94, "Al254–O258": 1.94, "O258–C286": 1.63}, "broken_bonds_angstrom": {"O154–Al274": 2.59, "O178–Al183": 3.36, "Al179–O258": 3.37, "Al228–O258": 2.69}, "largest_move_of_a_host_atom_angstrom": {"within 5 Å": 1.85, "beyond": 0.77}, "localised_orbitals": [{"eV": -0.59, "spin": "both", "filling": 1.0, "share_on_the_near_atoms": 0.43, "largest_shares": {"C286": 0.21, "Al228": 0.05, "O258": 0.05, "Al179": 0.03}}, {"eV": 0.28, "spin": "both", "filling": 1.0, "share_on_the_near_atoms": 0.95, "largest_shares": {"C286": 0.52, "O258": 0.14, "Al185": 0.09}}], "included_correction_for_periodic_images_eV": 0.41, "near_atoms_angstrom": {"O226": [0.07, -0.04, 0.04], "Al200": [-1.22, 1.1, 0.28], "Al273": [-0.46, -1.75, -0.01], "O191": [-2.19, -1.58, -0.42], "O232": [-2.05, 0.68, 1.83], "O152": [1.74, -0.35, -2.24], "O238": [1.21, -2.57, -0.35], "Al268": [2.18, 1.36, -1.29], "H151": [-1.43, 0.19, -2.49], "O182": [-0.93, -2.1, 1.76], "O189": [-0.65, 2.84, 0.17], "O213": [-2.66, 0.99, -0.7], "Al253": [2.85, -0.25, 1.36], "Al210": [-1.65, -0.77, 2.75], "O242": [1.99, -1.6, 2.13], "O271": [2.17, 1.12, 2.31], "O257": [2.06, 2.73, -0.02], "O153": [0.91, 2.5, -2.19], "Al274": [0.68, 3.68, -0.72], "Al179": [2.65, 2.82, 1.7], "O284": [-1.59, 3.0, 2.77], "Al221": [0.41, -4.2, -1.19], "O241": [0.42, 1.76, 4.4], "Al228": [-0.04, 3.35, 3.58], "C286": [1.47, 4.1, 2.63], "O252": [-0.87, -3.84, 3.68], "O212": [1.31, -3.04, 4.35], "O199": [0.86, 5.42, -0.24], "O275": [4.45, 2.67, 1.89], "Al185": [1.36, -5.5, 1.53], "O154": [-0.22, 5.51, -2.33], "Al183": [0.57, -4.77, 4.43], "O276": [-0.4, 4.57, 4.81], "O258": [1.59, 5.49, 3.47], "Si139": [-0.19, 5.45, -3.94], "Al254": [3.85, -5.04, 3.18], "Al251": [-1.64, -1.61, 6.72], "O178": [-0.35, -2.94, 7.09], "O282": [1.32, -4.82, 6.1], "Al207": [1.34, -3.3, 7.22], "Al249": [-1.57, -4.16, 7.65]}}, "change of HSE06's formation energy in a cell of twice the area, eV": 0.03, "higher_forms_without_the_electronic_search": {"r²SCAN": [{"eV_higher": 0.97, "net_spin_moment_mu_B": 0, "new_bonds_angstrom": {"Al179–C286": 1.93, "Al185–C286": 1.93, "Al228–C286": 1.92, "Al254–O258": 1.84, "O258–C286": 1.6}, "broken_bonds_angstrom": {"Al179–O258": 3.28, "Al228–O258": 2.61}}, {"eV_higher": 1.2, "net_spin_moment_mu_B": 0, "new_bonds_angstrom": {"Al179–C286": 1.93, "Al185–C286": 1.91, "O218–Al228": 1.9, "Al228–C286": 1.94, "Al254–O258": 1.83, "O258–C286": 1.61}, "broken_bonds_angstrom": {"Al179–O258": 3.24, "Al185–O218": 2.57, "Al228–O241": 3.05, "Al228–O258": 2.52}}, {"eV_higher": 1.42, "net_spin_moment_mu_B": 0, "new_bonds_angstrom": {"Al200–C286": 1.99, "O226–Al268": 1.79, "O226–C286": 1.56, "Al253–C286": 2.05, "Al273–C286": 1.96}, "broken_bonds_angstrom": {"O152–Al268": 2.58, "O226–Al273": 2.9}}, {"eV_higher": 1.55, "net_spin_moment_mu_B": 0, "new_bonds_angstrom": {"Al200–C286": 1.88, "O218–Al228": 2.15, "O226–Al268": 1.85, "O232–C286": 1.58, "Al234–C286": 1.93, "Al273–C286": 2.12}, "broken_bonds_angstrom": {"Al200–O232": 2.82, "Al234–O247": 3.6}}, {"eV_higher": 2.32, "net_spin_moment_mu_B": 0, "new_bonds_angstrom": {"Al179–C286": 1.87, "Al197–O278": 2.14, "Al208–C286": 2.14, "O226–Al268": 2.01, "Al234–C286": 1.87, "Al253–C286": 1.97, "O271–C286": 1.68}, "broken_bonds_angstrom": {"Al179–O271": 2.62}}]}}, {"charge": "−3", "formation_energy_eV": {"HSE06": 9.33, "HISS": 10.23, "r²SCAN": 7.95}, "in_HSE06": {"net_spin_moment_mu_B": 1, "atoms": [{"atom": "C286", "bonds_angstrom": {"Al179": 1.891, "Al228": 1.907, "Al185": 1.908}, "bond_angles_degrees": [107.2, 121.8, 126.2], "iao_charge": -0.98}, {"atom": "O154", "bonds_angstrom": {"Si139": 1.602, "Al221": 1.778}, "bond_angles_degrees": [134.4], "iao_charge": -0.91, "iao_charge_in_the_clean_stack": -0.85}, {"atom": "Al274", "bonds_angstrom": {"O189": 1.803, "O257": 1.805, "O199": 1.814, "O153": 1.913}, "bond_angles_degrees": [81.7, 99.6, 100.3, 113.0, 113.7, 139.5], "iao_charge": 1.38, "iao_charge_in_the_clean_stack": 1.34}, {"atom": "O159", "bonds_angstrom": {"Si144": 1.619, "Al197": 1.815}, "bond_angles_degrees": [127.5], "iao_charge": -0.89, "iao_charge_in_the_clean_stack": -0.86}, {"atom": "Al221", "bonds_angstrom": {"O154": 1.778, "O223": 1.853, "O238": 1.959, "O199": 1.973, "O155": 2.043}, "iao_charge": 1.29, "iao_charge_in_the_clean_stack": 1.28}, {"atom": "O178", "bonds_angstrom": {"Al207": 1.739, "Al249": 1.811, "Al251": 1.845}, "bond_angles_degrees": [96.4, 116.1, 147.2], "iao_charge": -0.91, "iao_charge_in_the_clean_stack": -0.9}, {"atom": "Al183", "bonds_angstrom": {"O258": 1.794, "O252": 1.864, "O276": 1.876, "O282": 1.879, "O212": 1.901}, "iao_charge": 1.32, "iao_charge_in_the_clean_stack": 1.34}, {"atom": "Al179", "bonds_angstrom": {"O257": 1.803, "O275": 1.815, "O271": 1.84, "C286": 1.891}, "bond_angles_degrees": [99.4, 102.7, 104.6, 105.4, 114.2, 128.0], "iao_charge": 1.21, "iao_charge_in_the_clean_stack": 1.38}], "new_bonds_angstrom": {"O156–Al248": 2.13, "O170–Al244": 2.11, "Al176–O282": 2.01, "O178–Al251": 1.85, "Al179–C286": 1.89, "Al183–O258": 1.79, "Al185–C286": 1.91, "Al197–O278": 2.18, "Al228–C286": 1.91, "Al254–O258": 1.86, "O258–Al270": 1.8}, "broken_bonds_angstrom": {"O154–Al274": 2.73, "O159–Al221": 2.56, "O178–Al183": 3.32, "Al179–O258": 4.39, "Al185–O258": 2.85, "Al228–O258": 3.3}, "largest_move_of_a_host_atom_angstrom": {"within 5 Å": 2.77, "beyond": 0.92}, "hirshfeld_spins": {"C286": 0.63}, "hyperfine_couplings_MHz": [{"atom": "C286", "isotope": "C-13", "isotropic": 50.4, "principal_values": [-13.1, -12.6, 177.0]}, {"atom": "Al179", "isotope": "Al-27", "isotropic": -46.6, "principal_values": [-50.5, -49.6, -39.6]}, {"atom": "Al185", "isotope": "Al-27", "isotropic": -45.9, "principal_values": [-48.3, -47.0, -42.4]}, {"atom": "Al228", "isotope": "Al-27", "isotropic": -42.4, "principal_values": [-45.5, -43.9, -37.9]}], "localised_orbitals": [{"eV": -0.31, "spin": "down", "filling": 1.0, "share_on_the_near_atoms": 0.77, "largest_shares": {"C286": 0.41, "Al179": 0.1, "Al228": 0.07, "O218": 0.06}}, {"eV": -0.13, "spin": "up", "filling": 1.0, "share_on_the_near_atoms": 0.88, "largest_shares": {"C286": 0.51, "Al185": 0.1}}, {"eV": 0.17, "spin": "down", "filling": 1.0, "share_on_the_near_atoms": 0.95, "largest_shares": {"C286": 0.55, "Al185": 0.11}}, {"eV": 0.62, "spin": "up", "filling": 1.0, "share_on_the_near_atoms": 0.96, "largest_shares": {"C286": 0.67}}, {"eV": 3.83, "spin": "down", "filling": 0.0, "share_on_the_near_atoms": 0.93, "largest_shares": {"C286": 0.58}}], "included_correction_for_periodic_images_eV": 0.97, "near_atoms_angstrom": {"O226": [0.05, -0.13, 0.02], "Al200": [-1.2, 1.03, 0.28], "Al273": [-0.46, -1.84, 0.0], "O191": [-2.21, -1.65, -0.38], "Al268": [2.15, 1.23, -1.34], "O232": [-2.04, 0.66, 1.83], "O189": [-0.65, 2.77, 0.16], "H151": [-1.41, 0.21, -2.5], "O152": [1.72, -0.39, -2.28], "O213": [-2.64, 0.92, -0.72], "O182": [-0.91, -2.16, 1.77], "O238": [1.22, -2.69, -0.28], "Al253": [2.86, -0.41, 1.39], "Al210": [-1.64, -0.8, 2.72], "O257": [2.1, 2.56, -0.1], "O271": [2.2, 0.96, 2.29], "O153": [0.89, 2.46, -2.2], "O242": [2.01, -1.73, 2.2], "Al197": [2.83, -1.73, -1.36], "O155": [-0.6, -2.88, -2.26], "Al274": [0.73, 3.58, -0.67], "O223": [-1.07, -3.88, -0.11], "Al179": [2.65, 2.61, 1.62], "Al221": [0.42, -4.25, -1.14], "O159": [2.45, -3.23, -2.31], "C286": [1.42, 3.82, 2.41], "Al228": [-0.02, 3.37, 3.57], "O199": [0.89, 5.34, -0.22], "O252": [-0.9, -3.84, 3.72], "O275": [4.45, 2.55, 1.83], "O212": [1.11, -2.84, 4.59], "Si144": [2.42, -3.4, -3.92], "Al185": [0.97, 5.48, 1.58], "O154": [0.22, -5.56, -2.33], "Al183": [0.53, -4.65, 4.6], "O276": [-0.38, 4.63, 4.76], "Si139": [-0.18, 5.47, -3.93], "O258": [2.24, -5.07, 4.25], "Al251": [-1.68, -1.56, 6.74], "O178": [-0.42, -2.83, 7.2], "Al207": [1.26, -3.27, 7.24], "O282": [0.98, -4.9, 6.41], "Al249": [-1.6, -4.13, 7.64]}}, "change of HSE06's formation energy in a cell of twice the area, eV": 0.0, "higher_forms_without_the_electronic_search": {"r²SCAN": [{"eV_higher": 2.82, "net_spin_moment_mu_B": 1, "new_bonds_angstrom": {"Al177–C286": 1.96, "O184–Al210": 2.13, "Al186–O284": 1.93, "Al197–O278": 2.21, "Al200–C286": 1.94, "Al208–O230": 2.01, "O218–Al228": 2.01, "Al228–C286": 2.09, "Al234–C286": 1.94}, "broken_bonds_angstrom": {"Al177–O284": 2.98, "O189–Al200": 2.84, "Al209–O252": 2.49, "Al228–O258": 2.41, "Al234–O247": 3.8}}]}}, {"charge": "−4", "formation_energy_eV": {"HSE06": 11.78, "HISS": 13.06, "r²SCAN": 10.13}, "in_HSE06": {"net_spin_moment_mu_B": 0, "atoms": [{"atom": "C286", "bonds_angstrom": {"Al185": 1.855, "Al179": 1.87, "Al228": 1.884, "Al274": 1.998}, "bond_angles_degrees": [81.0, 83.0, 108.6, 114.8, 125.1, 125.8], "iao_charge": -1.33}, {"atom": "O153", "bonds_angstrom": {"Si138": 1.612, "Al268": 1.787}, "bond_angles_degrees": [130.9], "iao_charge": -0.91, "iao_charge_in_the_clean_stack": -0.85}, {"atom": "Al274", "bonds_angstrom": {"O189": 1.773, "O257": 1.79, "O199": 1.84, "C286": 1.998}, "bond_angles_degrees": [91.7, 93.5, 108.3, 110.8, 121.1, 122.6], "iao_charge": 1.3, "iao_charge_in_the_clean_stack": 1.34}, {"atom": "O154", "bonds_angstrom": {"Si139": 1.589, "Al221": 1.724}, "bond_angles_degrees": [150.8], "iao_charge": -0.92, "iao_charge_in_the_clean_stack": -0.85}, {"atom": "O155", "bonds_angstrom": {"Si140": 1.632, "Al217": 2.122}, "bond_angles_degrees": [125.8], "iao_charge": -0.87, "iao_charge_in_the_clean_stack": -0.86}, {"atom": "Al221", "bonds_angstrom": {"O154": 1.724, "O199": 1.81, "O223": 1.82, "O238": 1.907}, "bond_angles_degrees": [86.3, 92.3, 104.5, 113.3, 115.7, 144.5], "iao_charge": 1.34, "iao_charge_in_the_clean_stack": 1.28}, {"atom": "O159", "bonds_angstrom": {"Si144": 1.608, "Al197": 1.789}, "bond_angles_degrees": [129.3], "iao_charge": -0.91, "iao_charge_in_the_clean_stack": -0.86}, {"atom": "O178", "bonds_angstrom": {"Al207": 1.736, "Al249": 1.811, "Al251": 1.848}, "bond_angles_degrees": [96.4, 116.2, 147.1], "iao_charge": -0.91, "iao_charge_in_the_clean_stack": -0.9}], "new_bonds_angstrom": {"O156–Al248": 2.07, "O170–Al244": 2.11, "Al176–O282": 2.01, "O178–Al251": 1.85, "Al179–C286": 1.87, "Al183–O258": 1.81, "Al185–C286": 1.86, "Al197–O278": 2.08, "Al228–C286": 1.88, "Al254–O258": 1.88, "O258–Al270": 1.8, "Al274–C286": 2.0}, "broken_bonds_angstrom": {"O153–Al274": 2.93, "O154–Al274": 3.49, "O155–Al221": 2.46, "O159–Al221": 2.81, "O178–Al183": 3.34, "Al179–O258": 4.39, "Al185–O218": 2.57, "Al185–O258": 2.58, "Al197–O238": 2.32, "Al228–O258": 3.32}, "largest_move_of_a_host_atom_angstrom": {"within 5 Å": 2.78, "beyond": 0.92}, "localised_orbitals": [{"eV": -0.09, "spin": "both", "filling": 1.0, "share_on_the_near_atoms": 0.5, "largest_shares": {"C286": 0.23, "O218": 0.06, "Al228": 0.05, "Al179": 0.04}}, {"eV": 0.16, "spin": "both", "filling": 1.0, "share_on_the_near_atoms": 0.92, "largest_shares": {"C286": 0.49, "Al185": 0.1}}, {"eV": 1.08, "spin": "both", "filling": 1.0, "share_on_the_near_atoms": 0.95, "largest_shares": {"C286": 0.57, "Al274": 0.09}}], "included_correction_for_periodic_images_eV": 1.87, "near_atoms_angstrom": {"O226": [0.0, -0.19, 0.03], "Al200": [-1.24, 0.98, 0.28], "Al273": [-0.5, -1.9, -0.06], "Al268": [2.11, 1.26, -1.38], "O189": [-0.76, 2.7, 0.27], "O191": [-2.28, -1.69, -0.31], "O232": [-2.09, 0.62, 1.85], "H151": [-1.41, 0.22, -2.53], "O152": [1.74, -0.43, -2.3], "O213": [-2.68, 0.89, -0.72], "O182": [-0.91, -2.21, 1.77], "O238": [1.19, -2.78, -0.26], "Al253": [2.86, -0.42, 1.36], "Al210": [-1.65, -0.85, 2.69], "O257": [2.15, 2.48, -0.06], "O153": [0.91, 2.22, -2.28], "O242": [2.01, -1.73, 2.19], "O155": [-0.78, -2.73, -2.24], "Al197": [2.89, -1.67, -1.4], "Al274": [0.78, 3.58, 0.3], "O223": [-1.1, -3.89, -0.1], "Al179": [2.71, 2.58, 1.68], "Al217": [-2.53, -3.29, -1.17], "Al221": [0.44, -4.41, -0.92], "C286": [1.36, 3.76, 2.21], "Si138": [0.72, 2.45, -3.87], "O159": [2.54, -3.17, -2.32], "Si140": [-0.62, -2.68, -3.86], "Al228": [0.02, 3.37, 3.48], "O199": [0.91, 5.38, -0.02], "Si144": [2.43, -3.38, -3.91], "O154": [0.25, -5.4, -2.31], "Al185": [1.25, 5.56, 1.77], "Si139": [-0.17, 5.49, -3.89], "Al251": [-1.67, -1.56, 6.74], "O178": [-0.42, -2.83, 7.19], "Al207": [1.26, -3.28, 7.22], "Al249": [-1.6, -4.13, 7.63]}}, "change of HSE06's formation energy in a cell of twice the area, eV": -0.01, "higher_forms_without_the_electronic_search": {"r²SCAN": [{"eV_higher": 0.23, "net_spin_moment_mu_B": 0, "new_bonds_angstrom": {"O170–Al244": 2.13, "Al176–O282": 1.99, "O178–Al251": 1.84, "Al179–C286": 1.87, "Al183–O258": 1.8, "Al185–C286": 1.9, "Al228–C286": 1.92, "Al254–O258": 1.87, "Al254–C286": 2.1, "O258–Al270": 1.77}, "broken_bonds_angstrom": {"O154–Al274": 2.78, "O159–Al221": 2.49, "O178–Al183": 3.36, "Al179–O258": 4.49, "Al185–O258": 3.06, "O192–Al254": 2.85, "Al228–O258": 3.34}}, {"eV_higher": 0.43, "net_spin_moment_mu_B": 0, "new_bonds_angstrom": {"O156–Al248": 2.1, "O170–Al244": 2.11, "Al176–O282": 1.97, "O178–Al251": 1.85, "Al179–C286": 1.91, "Al183–O258": 1.8, "Al185–C286": 1.88, "Al197–O278": 2.03, "O199–Al281": 1.94, "O223–Al273": 2.03, "Al228–C286": 1.92, "Al254–O258": 1.87, "O258–Al270": 1.77, "Al274–C286": 1.92}, "broken_bonds_angstrom": {"O153–Al274": 2.81, "O154–Al274": 3.61, "O178–Al183": 3.37, "Al179–O258": 4.45, "Al185–O218": 2.56, "Al185–O258": 2.8, "O199–Al274": 3.1, "Al228–O258": 3.37}}, {"eV_higher": 0.91, "net_spin_moment_mu_B": 0, "new_bonds_angstrom": {"O156–Al248": 2.09, "O170–Al244": 2.12, "Al176–O282": 2.0, "Al177–O230": 1.99, "O178–Al251": 1.85, "Al179–C286": 1.92, "Al183–O258": 1.81, "Al185–C286": 1.86, "Al197–O278": 2.02, "O199–Al281": 1.92, "O218–Al228": 1.92, "Al228–C286": 1.93, "Al254–O258": 1.87, "O258–Al270": 1.78, "Al274–C286": 1.92}, "broken_bonds_angstrom": {"O153–Al274": 2.74, "O154–Al274": 3.56, "O178–Al183": 3.32, "Al179–O258": 4.39, "Al185–O218": 2.86, "Al185–O258": 2.82, "O199–Al274": 3.21, "Al228–O241": 2.99, "Al228–O258": 3.29}}, {"eV_higher": 2.39, "net_spin_moment_mu_B": 0, "new_bonds_angstrom": {"Al179–C286": 1.9, "Al188–O271": 1.77, "Al197–O278": 2.22, "Al222–O271": 1.82, "O226–Al268": 2.21, "Al228–C286": 1.95, "Al234–C286": 2.02, "O247–Al263": 1.7, "Al253–C286": 1.86}, "broken_bonds_angstrom": {"Al179–O271": 4.36, "Al188–O247": 3.18, "Al228–O276": 3.36, "Al253–O271": 2.94}}]}}], "to_add_to_HSE06's_formation_energies_eV": {"with C from 4H-SiC that is in equilibrium with the element Si": 0.55}, "agreement_of_the_functionals": {"formation_energies_of_one_sign": "7 of 7"}, "run_times": ["r²SCAN relaxation in our DFT code, 60 runs (285 to 286 atoms): 49 to 2,338 s each on 16 vCPUs (AMD EPYC, AMD EPYC 9755, Intel Xeon).", "search of the defect's forms with the learned potential PET-MAD, 2 runs (286 atoms): 603 to 884 s each on 16 vCPUs (Intel Xeon).", "r²SCAN single point with a search for lower states in our DFT code, 10 runs (285 to 286 atoms): 80 to 413 s each on 16 vCPUs (AMD EPYC, Intel Xeon, Intel Xeon 6975P-C, Intel Xeon Platinum 8375C).", "r²SCAN rough single points on the proposed forms in our DFT code, 6 runs (286 atoms): 119 to 278 s each on 16 vCPUs (AMD EPYC, Intel Xeon).", "relaxations with a learned potential, and not DFT, 14 runs (286 atoms): 12 to 24 s each on one shared H100.", "r²SCAN relaxation in our DFT code, 5 runs (286 atoms): 11 to 23 s each on one H100.", "HSE06 relaxation in our DFT code, 10 runs (285 to 286 atoms): 221 to 1,773 s each on 16 vCPUs (AMD EPYC, Intel Xeon).", "HSE06 single point with a search for lower states in our DFT code (285 atoms): 33 s on one H200.", "HSE06 single point with a search for lower states in our DFT code, 2 runs (286 atoms): 486 to 563 s each on 32 vCPUs (AMD EPYC, Intel Xeon).", "HSE06 single point with a search for lower states in our DFT code, 14 runs (286 atoms): 32 to 140 s each on one H100.", "HISS single point with a search for lower states in our DFT code, 7 runs (286 atoms): 48 to 188 s each on one H100.", "HISS single point with a search for lower states in our DFT code (285 atoms): 75 s on one H200.", "TASK single point with a search for lower states in our DFT code, 4 runs (286 atoms): 12 to 16 s each on one H100.", "TASK single point with a search for lower states in our DFT code, 4 runs (285 to 286 atoms): 85 to 462 s each on 16 vCPUs (AMD EPYC, Intel Xeon).", "HSE06 relaxation in our DFT code, 8 runs (570 to 571 atoms): 29 to 82 s each on one H100."]}